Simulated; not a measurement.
{"formula": "BaV2O6", "space_group": "C2/m", "property": "dielectric response", "method": {"name": "r²SCAN perturbation theory, at 0 K", "program": "dft", "known_error": "In our tests against measurements, in r²SCAN, electronic permittivities under 5, in transition metals' compounds, were typically 10% off (4 crystals), and static ones under 20 were 4% off (85, mostly measured at room temperature)."}, "notes": ["The indices and the reflectance, at normal incidence, hold well below the gap and above the vibrations, and the polarisability is by Clausius and Mossotti's relation. A single permittivity is a mean over directions, and the single index and the reflectance follow from the mean electronic permittivity. The principal indices are listed lowest first, and the birefringence is their spread.", "Tensors have x along a and y in the plane of a and b, and a Born tensor is that of the atom at its site's listed position, with a row for each direction of the field. An element's sites are numbered in the structure's order.", "The listed frequencies are harmonic, at Γ and transverse, with each degenerate set given once. Stability away from Γ wasn't calculated.", "The remaining notes are on the crystal's structure and ground state.", "In our tests on thirteen oxides of pentavalent V, the gap in r²SCAN was from 13% narrower than the measured one to 30% wider, and more often wider."], "caution": "Some of these results are doubtful; see the notes after them.", "structure": {"cell": {"a": 11.027, "b": 3.754, "c": 7.477, "beta": 102.52}, "sites": [["Ba", "2a", 0, 0, 0], ["V", "4i", 0.2341, 0, 0.6564], ["O", "4i", 0.0984, 0, 0.7062], ["O", "4i", 0.2485, 0, 0.4015], ["O", "4i", 0.3436, 0, 0.8507]], "relaxed_in": "r²SCAN", "starting_structure": "a guess, made by putting other elements into another crystal's structure, and relaxing or resizing it with learned potentials"}, "values": {"static_permittivity": 14.0, "electronic_permittivity": 3.55, "ionic_permittivity": 10.4, "refractive_index": 1.88, "principal_refractive_indices": [1.791, 1.875, 1.979], "birefringence": 0.187, "reflectance_below_the_gap": 0.094, "electronic_polarisability_Å3_per_formula_unit": 16.6, "static_permittivity_tensor": [[8.49, 0, -0.41], [0, 23.4, 0], [-0.41, 0, 10.0]], "electronic_permittivity_tensor": [[3.23, 0, 0.07], [0, 3.92, 0], [0.07, 0, 3.5]], "born_charges_e": [{"site": "Ba", "mean": 3.11, "tensor": [[3.36, 0, -0.39], [0, 2.59, 0], [0.61, 0, 3.37]]}, {"site": "V", "mean": 4.21, "tensor": [[3.29, 0, 0.48], [0, 5.63, 0], [-0.11, 0, 3.7]]}, {"site": "O1", "mean": -1.49, "tensor": [[-2.75, 0, 0.87], [0, -0.78, 0], [0.91, 0, -0.92]]}, {"site": "O2", "mean": -2.3, "tensor": [[-0.5, 0, 0.24], [0, -4.54, 0], [0.5, 0, -1.85]]}, {"site": "O3", "mean": -1.98, "tensor": [[-1.72, 0, -1.39], [0, -1.6, 0], [-1.6, 0, -2.61]]}], "infrared_active_frequencies_cm-1": [60, 90, 120, 161, 214, 276, 348, 387, 426, 626, 836, 955], "permittivity_that_each_adds": [1.29, 0.18, 1.23, 0.67, 3.34, 2.2, 0.04, 0.01, 0.77, 0.18, 0.32, 0.18], "other_optical_frequencies_cm-1": [117, 124, 157, 218, 244, 303, 324, 432, 569, 668, 894, 998], "highest_polar_longitudinal_frequency_cm-1": 1040}, "measured": ["Measured on BaV2O6 (phase not stated): static permittivity 11.2 (ceramic, sintered at 550 C for 1 h).", "Measured on BaV2O6 (C222): static permittivity 11.92 (polycrystal, microwave Hakki-Coleman resonator).", "Measured on BaV2O6 (orthorhombic, C222): static permittivity 11.2 (ceramic, microwave frequency, sintered at 550 °C)."], "ground_state": {"method": "r²SCAN", "program": "dft", "energy_above_hull_meV_per_atom": 72, "magnetic_order": "none"}, "notes_on_the_results": {"notes": ["The k-mesh may be coarse for the vibrations. It wasn't refined further, since a small error in their forces would change the static permittivity by under 4%.", "Of the 10.4 that the ions add to the mean permittivity, 3.34 comes from the vibration at 214 cm⁻¹ (kinetic energy 69% O and 30% V), 2.20 from that at 276 cm⁻¹ (91% O) and 1.29 from that at 60 cm⁻¹ (67% O and 24% Ba). The polar vibrations' mean frequency, weighted by what each adds and taken over inverse squares, is 132 cm⁻¹.", "The lowest optical vibration's kinetic energy is 67% O and 24% Ba, and the highest one's 78% O and 22% V.", "The structure's symmetry forbids piezoelectricity.", "The remaining notes are on the crystal's structure and ground state.", "The crystal lies 72 meV per atom above another structure of this formula, one from the Materials Project in space group C222."]}, "run_times": {"this_property": ["r²SCAN DFPT Γ-point phonons, permittivity and Born charges with their ground state (9 atoms, 60 k-points, further k-points of its own for the field's response): 16 s on 16 vCPUs (AMD EPYC)."]}}